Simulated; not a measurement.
{"formula": "MgCoSi2O6", "space_group": "C2/c", "property": "orbital make-up of the electronic states", "method": {"name": "r²SCAN+U (U = 2.3 eV on Co), with Löwdin's projections of the states", "program": "our DFT code", "known_error": "In our tests on eleven compounds of Cr to Ni, VASP's U, which acts on other orbitals than our DFT code's, gave the d states 1 to 9 points more of the valence edge, in one made the lowest empty state another band's, and moved the d states' centre up by up to 0.4 eV and the anion's p down by up to 0.6 in the five where those were compared, while another choice of orbitals often changes a share by 10 to 60% of itself."}, "notes": ["Our DFT code projects the states on free atoms' orbitals, made orthogonal by Löwdin's method, and our own script averages over energy, so counts and shares are approximate.", "A shell's centre is the mean energy of the middle 80% of its filled states, over all its element's atoms, and its marks are the means around their 10% and 90% points. Its count includes its share of the bonds, so a formally empty shell has one too.", "What a shell has below the lowest energy that is counted, as in the 2s bands of N, O and F, is left out, so its count can be short.", "Energies are from the valence-band top, and states are counted down to −12 eV. A shell may have gaps between its marks, so its centre is a mean and needn't be a level. Weight in a distant band can pull a mark far out, and the centre too.", "The U lowers the filled states of the shell that it acts on and raises the empty ones, so these figures depend on its size.", "The shares of the highest filled and the lowest empty state are means over any states that are degenerate with them. Those within 0.3 eV can differ, since a flatter band nearby can outweigh that state.", "The rest of the states lies in shells that aren't named, such as most elements' outer s, or in no orbital, as between the atoms. Most metals' empty p shells aren't projected on, so their neighbours' counts and shares take in part of that weight.", "The remaining notes are on the crystal's structure and ground state.", "In our tests on oxides, the gap in r²SCAN with a U missed measured ones by 0.5 eV on average, and was about as often too wide as too narrow.", "r²SCAN+U can choose the wrong magnetic order, or give one to a crystal that really has none."], "caution": "The crystal's structure or ground state is in some doubt; see the notes after the results.", "structure": {"cell": {"a": 10.072, "b": 8.788, "c": 5.342, "beta": 112.36}, "sites": [["Mg", "4e", 0, 0.2407, 0.25], ["Co", "4e", 0, 0.5964, 0.25], ["Si", "8f", 0.2068, 0.0896, 0.7038], ["O", "8f", 0.1197, 0.405, 0.1674], ["O", "8f", 0.1215, 0.2466, 0.6524], ["O", "8f", 0.1514, 0.026, 0.3869]], "relaxed_in": "r²SCAN+U (U = 2.3 eV on Co)", "starting_structure": "a calculated one from the Alexandria database"}, "values": {"filled_shells": {"Co 3d": {"electrons_per_atom": 7.2, "centre_eV": -2.33, "lower_mark_eV": -5.3, "upper_mark_eV": -0.2}, "Si 3p": {"electrons_per_atom": 0.9, "centre_eV": -5.6, "lower_mark_eV": -8.0, "upper_mark_eV": -2.8}, "O 2p": {"electrons_per_atom": 5.2, "centre_eV": -3.86, "lower_mark_eV": -7.1, "upper_mark_eV": -1.6}}, "shares_within_0.3_eV_of_the_valence_band_top_percent": {"Co 3d": 80, "O 2p": 18, "Si 3p": 1, "the rest": 1}, "shares_within_0.3_eV_of_the_conduction_band_bottom_percent": {"Co 3d": 95, "O 2p": 3, "Si 3p": 1, "the rest": 2}, "shares_of_the_highest_filled_state_percent": {"Co 3d": 78, "O 2p": 21, "Si 3p": 1, "the rest": 1}, "shares_of_the_lowest_empty_state_percent": {"Co 3d": 95, "O 2p": 2, "Si 3p": 1, "the rest": 2}}, "ground_state": {"method": "r²SCAN+U", "program": "our DFT code", "energy_above_hull_meV_per_atom": 25, "magnetic_order": "antiferromagnetic"}, "notes_on_the_results": {"notes": ["The remaining notes are on the crystal's structure and ground state.", "The crystal lies 25 meV per atom above another structure of this formula, one from the Materials Project in space group Pbca.", "The electrons with a U may settle in several states, and this is the lowest that a search found in this cell."]}, "run_times": {"this_property": ["Our DFT code, r²SCAN+U single point with density of states (40 atoms, 45 k-points, 462-point k-mesh for the density of states, spin-polarised): 2.0 min on 16 vCPUs (AMD EPYC)."]}}